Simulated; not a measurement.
{"formula": "Hf8Ti2FeSb5", "space_group": "I422", "property": "electric field gradients and quadrupole couplings", "method": {"name": "r²SCAN", "program": "dft", "known_error": "In our tests on 74 crystals, none a known magnet or with a U, 83 quadrupole couplings lay typically 10% from the measured ones, but small ones can be far off, and in four salts with nearly degenerate d orbitals Fe's Mössbauer splittings were mostly 1.6 to 3 times too large."}, "notes": ["The gradients are for atoms at rest. Vzz is the tensor's principal value of largest size. A coupling is the size of eQVzz/h, for the isotope's tabulated quadrupole moment Q (Stone, IAEA, INDC(NDS)-0833, 2021). A site's number counts its element's sites in the structure's order.", "Spin–orbit coupling is left out, which can move the gradients at and beside Hf and Sb. In our tests it moved some heavy elements' by next to nothing, and Bi's in Bi₂Se₃ by over half.", "The gradients are those of the magnetic state, whose order, uneven filling of the orbitals or slight distortion can give a site a gradient or an asymmetry that the structure's symmetry forbids. Where it makes a site's atoms differ, the largest is given. An NQR line leaves out the hyperfine field of that order, which would split it.", "The remaining notes are on the crystal's structure and ground state.", "r²SCAN can give a metal moments that are too large, or that the real one lacks, and can choose the wrong order."], "caution": "Some of these results are doubtful; see the notes after them.", "values": {"sites": {"Hf": {"Vzz_1e21_V_per_m2": -13.6, "asymmetry": 0.51, "isotope": "177Hf", "quadrupole_coupling_size_MHz": 1109, "highest_NQR_line_MHz": 231}, "Ti": {"Vzz_1e21_V_per_m2": -3.53, "asymmetry": 0.05, "isotope": "49Ti", "quadrupole_coupling_size_MHz": 21.1, "highest_NQR_line_MHz": 4.52}, "Fe": {"Vzz_1e21_V_per_m2": 2.72, "asymmetry": 0.0}, "Sb1": {"Vzz_1e21_V_per_m2": 1.82, "asymmetry": 0.0, "Vzz_axis": "along c (towards a neighbouring Fe)", "isotope": "121Sb", "quadrupole_coupling_size_MHz": 23.8, "highest_NQR_line_MHz": 7.15}, "Sb2": {"Vzz_1e21_V_per_m2": 11.7, "asymmetry": 0.77, "Vzz_axis": "at 61° to its shortest bond (to Ti)", "isotope": "121Sb", "quadrupole_coupling_size_MHz": 153, "highest_NQR_line_MHz": 42.0}}}, "structure": {"cell": {"a": 10.907, "c": 5.436}, "sites": [["Hf", "16k", 0.0788, 0.2158, 0.2412], ["Ti", "4c", 0, 0.5, 0], ["Fe", "2a", 0, 0, 0], ["Sb", "2b", 0, 0, 0.5], ["Sb", "8j", 0.1579, 0.6579, 0.25]], "relaxed_in": "r²SCAN", "starting_structure": "a calculated one, made by putting other elements into a structure from the Materials Project or the Crystallography Open Database and relaxing it with the learned potential PET-OMat"}, "ground_state": {"method": "r²SCAN", "program": "dft", "energy_above_hull_meV_per_atom": 0, "magnetic_order": "ferromagnetic", "kind_of_order_is_decided_in_this_method": false}, "notes_on_the_results": {"notes": ["By Löwdin's projections, Sb1's p orbital along the axis of Vzz holds 1.23 electrons, and the two across it 1.21 each on average; Sb2's p orbital along the axis of Vzz holds 1.20 electrons, and the two across it 1.26 each on average. These counts move charge from anions to cations, so they compare only between sites with like neighbours, and to about 0.03 electron. In our tests an imbalance of under 0.2 electron followed the gradient poorly.", "At Hf, Ti and Fe, a coarser mesh of k-points may change the gradient by up to a quarter, or by 0.04 × 10²¹ V/m² where it is small.", "The remaining notes are on the crystal's structure and ground state.", "The magnetic order is undecided, since the lowest states are too close to rank with confidence."]}, "run_times": {"this_property": ["r²SCAN single point with electric field gradients, 2 runs (16 atoms, spin-polarised): 85 s (320 k-points) and 2.6 min (648 k-points) on 16 vCPUs (AMD EPYC).", "r²SCAN single point (16 atoms, 320 k-points, spin-polarised): 95 s on 16 vCPUs (AMD EPYC).", "Together these used 90 vCPU-minutes."]}}